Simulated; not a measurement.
{"formula": "Rb4TlBr5", "space_group": "I4/m", "property": "band gap", "method": {"name": "HSE06, without phonons or spin–orbit coupling, but for the values that name the coupling", "program": "dft", "known_error": "In our tests on ten halides of Tl or Pb, HSE06 without spin–orbit coupling missed the measured gap by 0.3 eV on average, either way."}, "notes": ["The change that spin–orbit coupling makes to the gap is from HSE06 made self-consistent with it.", "In our tests on five halides of Tl or Pb, HSE06's gap with the coupling was 0.4 to 1.0 eV narrower than the measured one.", "Coordinates of k are in the reciprocal axes of the conventional cell."], "values": {"band_gap_eV": 4.64, "gap_type": "indirect, but nearly direct", "valence_top_at": "zone-boundary point k = (0.5, 0.5, 0.5)", "conduction_bottom_at": "zone-boundary point k = (0.5, 0, 0.5)", "least_direct_gap_eV": 4.65, "least_direct_gap_at": "zone-boundary point k = (0.5, 0, 0.5)", "band_gap_with_spin_orbit_eV": 4.2, "gap_type_with_spin_orbit": "direct, or nearly so", "least_direct_gap_with_spin_orbit_eV": 4.2}, "structure": {"cell": {"a": 10.742, "c": 6.793}, "sites": [["Rb", "8h", 0.201, 0.4008, 0], ["Tl", "2a", 0, 0, 0], ["Br", "2b", 0, 0, 0.5], ["Br", "8h", 0.0978, 0.7045, 0]], "relaxed_in": "r²SCAN+rVV10", "starting_structure": "a calculated one from the Alexandria database"}, "ground_state": {"method": "r²SCAN+rVV10", "program": "dft", "energy_above_hull_meV_per_atom": 10, "band_gap_eV": 4.15, "band_gap_with_spin_orbit_eV": 3.7, "magnetic_order": "none"}, "notes_on_the_results": {"notes": ["At their nearest, the two edges' k-points lie 0.29 Å⁻¹ apart."]}, "run_times": {"this_property": ["HSE06 single point with band energies, 2 runs (10 atoms, 3×3×3 k-mesh): 13 s (bands at 2 k-points) and 30 s (bands at 4 k-points) on 16 vCPUs.", "HSE06+SOC single point with band energies (10 atoms, 3×3×3 k-mesh, bands at 2 k-points): 2.8 min on 16 vCPUs (Intel Xeon).", "Together these used 56 vCPU-minutes."]}}